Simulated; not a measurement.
{"formula": "SrAlP", "space_group": "Pnma", "property": "plasma frequency and Fermi velocity", "method": {"name": "r²SCAN", "program": "The DFT code and BoltzTraP2 26.3.1", "known_error": "In our tests on 28 metals, its plasma frequencies missed the measured ones by 13% in the median and were mostly too high, most of all in the magnets Fe and FeSn, at 1.7 and 2.6 times the measured."}, "notes": ["BoltzTraP2 interpolated the bands from 2128 irreducible k-points. The sums over the Fermi surface are at 300 K, without spin–orbit coupling. The plasma frequency is Drude's, unscreened. All electrons are taken to have one mean free path λ, which isn't calculated. Correlations that make electrons heavier are left out."], "caution": "Some of these results are doubtful; see the notes after them.", "structure": {"cell": {"a": 7.212, "b": 4.684, "c": 8.748}, "sites": [["Sr", "4c", 0.1286, 0.25, 0.1616], ["Al", "4c", 0.4895, 0.25, 0.9185], ["P", "4c", 0.1654, 0.25, 0.8174]], "relaxed_in": "r²SCAN", "starting_structure": "a calculated one from the Alexandria database"}, "values": {"plasma_frequency_eV": 0.87, "rms_fermi_velocity_1e5_m_per_s": 3.99, "resistivity_times_mean_free_path_1e-16_ohm_m2": 276, "lowest_plasma_frequency_eV": 0.69, "highest_plasma_frequency_eV": 1.13, "resistivity_times_mean_free_path_along_best_axis_1e-16_ohm_m2": 169, "resistivity_times_mean_free_path_along_worst_axis_1e-16_ohm_m2": 406}, "ground_state": {"method": "r²SCAN", "program": "dft", "energy_above_hull_meV_per_atom": 57, "magnetic_order": "none"}, "notes_on_the_results": {"notes": ["The plasma frequency is 1.13 eV along b, 0.72 along a and 0.69 along c, with a root mean square of 0.87. On their own k-mesh, these sums have 0.045 states per eV and atom at the Fermi level.", "The resistivity times λ is 169 × 10⁻¹⁶ Ω m² along b, 399 along a and 406 along c, with a harmonic mean of 276.", "In this method it has few carriers, whose number rests on a slight overlap of the bands, so these figures are only rough.", "The remaining notes are on the crystal's structure and ground state.", "The ground state's bands, in r²SCAN, touch or overlap only slightly, and that functional can close a real gap."]}, "run_times": {"this_property": ["r²SCAN single point with band energies, 9 runs (12 atoms, 144 k-points): from 5 s (bands at 132 k-points) to 42 s (bands at 2,128 k-points) on 16 vCPUs (AMD EPYC), summing to 2.2 min.", "BoltzTraP2, band interpolation and Boltzmann transport, 5 runs (12 atoms, 4 bands): from 2 s (328 irreducible k-points) to 28 s (2,128 irreducible k-points) on 4 vCPUs (AMD EPYC), summing to 42 s.", "Together these used 39 vCPU-minutes."]}}